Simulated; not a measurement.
{"formula": "Sr2MgAu3Sb4", "space_group": "P-4m2", "property": "Mössbauer parameters", "of": {"nucleus": "197Au"}, "method": {"name": "r²SCAN+rVV10", "program": "dft", "known_error": "Those of linear gold(I) were 11 to 38% too small, and those of square-planar gold(III) up to 1.9 mm/s off, most of all where the measured one is near zero."}, "notes": ["Spin–orbit coupling is left out, which can move the gradients at and beside Au and Sb. In our tests it moved some heavy elements' by next to nothing, and Bi's in Bi₂Se₃ by over half."], "structure": {"cell": {"a": 4.708, "c": 11.729}, "sites": [["Sr", "2g", 0, 0.5, 0.2591], ["Mg", "1a", 0, 0, 0], ["Au", "1b", 0.5, 0.5, 0], ["Au", "2g", 0, 0.5, 0.6362], ["Sb", "1c", 0.5, 0.5, 0.5], ["Sb", "1d", 0, 0, 0.5], ["Sb", "2g", 0, 0.5, 0.8625]], "relaxed_in": "r²SCAN+rVV10", "starting_structure": "a calculated one from the Alexandria database"}, "values": {"sites": {"Au1": {"isomer_shift_mm_per_s": null, "quadrupole_splitting_mm_per_s": -0.45, "Vzz_1e21_V_per_m2": -4.23, "asymmetry": 0, "Vzz_axis": "along c"}, "Au2": {"isomer_shift_mm_per_s": null, "quadrupole_splitting_mm_per_s": -0.94, "Vzz_1e21_V_per_m2": -8.89, "asymmetry": 0.0, "Vzz_axis": "along c (towards a neighbouring Sb)"}}}, "ground_state": {"method": "r²SCAN+rVV10", "program": "dft", "energy_above_hull_meV_per_atom": 115, "magnetic_order": "none"}, "notes_on_the_results": {"notes": ["The parameters are for atoms at rest. Velocities are for the γ ray of 77.3 keV. The splitting has the sign of eQVzz, for the ground level's tabulated quadrupole moment Q of +547 mb (Stone, IAEA, INDC(NDS)-0833, 2021). A site's number counts its element's sites in the structure's order.", "At Au1 the isomer shift comes out as +0.81 mm/s.", "At Au2 the isomer shift comes out as +1.92 mm/s.", "By Löwdin's projections in the DFT code, Au1's d orbitals hold 9.76 electrons, and dxy + dx²−y² − (dxz + dyz)/2 − dz² is 0.00, with z along the axis of Vzz; Au2's d orbitals hold 9.67 electrons, and dxy + dx²−y² − (dxz + dyz)/2 − dz² is +0.02, with z along the axis of Vzz. These counts move charge from anions to cations, so they compare only between sites with like neighbours, and to about 0.03 electron. A positive imbalance makes Vzz more positive, but uneven p orbitals, which aren't counted, often outweigh it.", "The isomer shift is against a source in Pt, from the density at the nucleus by a straight line that is fitted to the measured shifts of 12 sites. It misses those by nearly a fifth of their range, so the shift isn't given as a value."]}, "run_times": {"this_property": ["r²SCAN+rVV10 single point with electric field gradients (10 atoms, 1,568 k-points): 4.4 min on 4 vCPUs (Intel Xeon).", "r²SCAN+rVV10 single point with electric field gradients on a coarser k-mesh as a check (10 atoms, 726 k-points): 92 s on 4 vCPUs (Intel Xeon).", "r²SCAN+rVV10 single point (10 atoms, 384 k-points): 55 s on 4 vCPUs (Intel Xeon).", "Together these used 27 vCPU-minutes."]}}